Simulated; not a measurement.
{"formula": "Gd4N2SeS2", "space_group": "C2/m", "property": "magnetic ground state among collinear orders", "method": {"name": "r²SCAN", "program": "dft", "known_error": "On compounds whose moments are Gd's in our tests, it told rightly whether a magnet has a net moment or is an antiferromagnet in 74 of 88, and gave a net moment to 14 of the 68 antiferromagnets. Its competing phases and elements may have used any of our builds. Put on one zero, their energies agreed within 0.13 meV per atom in nine of ten, but about one magnetic run in fifty ended in another state."}, "notes": ["The moments are spins alone, and a site's is that within a sphere whose radius is about 0.4 of its atom's shortest bond.", "A label such as Gd1 counts that element's sites, in the structure's order.", "The gap in r²SCAN is typically 20 to 30% too narrow, by our tests."], "caution": "Some of these results are doubtful; see the notes after them.", "values": {"magnetic_order": "antiferromagnetic", "kind_of_order_is_decided_in_this_method": true, "net_moment_μB_per_formula_unit": 0.0, "site_moments_μB": {"Gd1": [6.84, -6.84], "Gd2": [6.81, -6.81]}, "list_of_orders": [{"order": "the ground state's order (spins opposed in all of the Gd1–Gd1 pairs at 3.44 Å, all of the Gd1–Gd2 pairs at 3.73 Å, none at 4.03 Å, all of the Gd2–Gd2 pairs at 4.30 Å, all of the Gd1–Gd2 pairs at 5.70 Å, all of the Gd2–Gd2 pairs at 5.83 Å and all of the Gd1–Gd1 pairs at 5.95 Å)", "energy_meV_per_magnetic_atom": -4.4}, {"order": "spins opposed in none of the Gd1–Gd1 pairs at 3.44 Å, all of the Gd1–Gd2 pairs at 3.73 Å, all at 4.03 Å, all of the Gd2–Gd2 pairs at 4.30 Å, all of the Gd1–Gd2 pairs at 5.70 Å, all of the Gd2–Gd2 pairs at 5.83 Å and all of the Gd1–Gd1 pairs at 5.95 Å", "energy_meV_per_magnetic_atom": -4.2}, {"order": "spins opposed in half of the Gd1–Gd1 pairs at 3.44 Å, half of the Gd1–Gd2 pairs at 3.73 Å, all at 4.03 Å, half of the Gd2–Gd2 pairs at 4.30 Å, all of the Gd1–Gd2 pairs at 5.70 Å, all of the Gd2–Gd2 pairs at 5.83 Å and all of the Gd1–Gd1 pairs at 5.95 Å", "energy_meV_per_magnetic_atom": -3.9}, {"order": "parallel spins", "energy_meV_per_magnetic_atom": 0}]}, "structure": {"cell": {"a": 13.138, "b": 3.902, "c": 10.177, "beta": 128.86}, "sites": [["Gd", "4i", 0.2448, 0, 0.3564], ["Gd", "4i", 0.4375, 0, 0.1527], ["N", "4i", 0.3546, 0, 0.6372], ["Se", "2a", 0, 0, 0], ["S", "4i", 0.171, 0, 0.7791]], "relaxed_in": "r²SCAN", "starting_structure": "a calculated one, made by putting other elements into a structure from the Materials Project or the Crystallography Open Database and relaxing it with the learned potential PET-OMat"}, "ground_state": {"method": "r²SCAN", "program": "dft", "energy_above_hull_meV_per_atom": 25}, "notes_on_the_results": {"notes": ["By their coarse meshes of k-points, the list's energies can be several meV off.", "Spins are opposed in all of the Gd1–Gd1 pairs at 3.44 Å and in all of the Gd1–Gd2 pairs at 3.73 Å. The spins form alternating (001) layers, 1.6 to 2.4 Å apart. The pairs that Se or S bridges at over 140° are Gd–S–Gd at 5.70 Å (170°), all opposed; and Gd–Se–Gd at 5.83 Å (180°) and 5.95 Å (180°), all opposed.", "This is the lowest state found from 26 collinear starts. The list's distances and energies, per Gd, are from rougher runs with fewer k-points, on the structure relaxed from parallel spins. With the full k-points, and relaxed only where that promised a gain, this state lies 4.3 meV per Gd below parallel spins. Relaxing this order promised next to no gain, so its structure is the one to which the parallel start relaxed. In rougher runs, whose k-points may differ, another magnetic order lies only 2.7 meV per Gd above the one that is given, and has a gap in r²SCAN that is about 0.4 eV narrower. The list leaves out further states, from −3.9 up."]}}